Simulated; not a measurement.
{"formula": "CaY2In2", "space_group": "P4/mbm", "property": "Bader charges", "method": {"name": "r²SCAN, with Bader's analysis of the density", "program": "our DFT code", "known_error": "In our tests on over 100 crystals, our DFT code's and VASP's mean charges of an element differed by 0.01 e in the median, and by about 0.3 e at most, in perchlorates, where our DFT code's match a calculation with all the electrons."}, "notes": ["A Bader charge is not an oxidation state: in a salt it's usually smaller, and in an alloy it also counts how the atoms share the space.", "Our own script averages the atoms' charges, and gives any maximum of the density on a bond between two like atoms of a non-metal or metalloid to those atoms.", "Electrons between the atoms, as in an electride, count as an atom's unless the density has a maximum there.", "The remaining notes are on the crystal's structure and ground state.", "r²SCAN can give a metal moments that are too large, or that the real one lacks, and can choose the wrong order."], "values": {"mean_charges_e": {"Ca": 1.18, "Y": 1.39, "In": -1.98}, "mean_basin_volumes_Å3": {"Ca": 18.3, "Y": 21.3, "In": 43.1}}, "structure": {"cell": {"a": 8.481, "c": 4.09}, "sites": [["Ca", "2a", 0, 0, 0], ["Y", "4h", 0.1727, 0.6727, 0.5], ["In", "4g", 0.3749, 0.8749, 0]], "relaxed_in": "r²SCAN", "starting_structure": "a calculated one from the Alexandria database"}, "ground_state": {"method": "r²SCAN", "program": "our DFT code", "energy_above_hull_meV_per_atom": 40, "magnetic_order": "ferromagnetic", "kind_of_order_is_decided_in_this_method": false}, "run_times": {"this_property": ["Our DFT code, r²SCAN single point with Bader charges, 2 runs (10 atoms, 288 k-points, spin-polarised): 29 to 50 s each on 16 vCPUs (AMD EPYC)."]}}